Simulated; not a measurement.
{"formula": "Pd14GaSn", "space_group": "P4/mmm", "property": "electric field gradients and quadrupole couplings", "method": {"name": "r²SCAN", "program": "our DFT code", "known_error": "In our tests on 74 crystals, 83 quadrupole couplings of various elements lay typically 10% from the measured ones, and within 25% four times in five, though small ones can be far off."}, "notes": ["The gradients are for atoms at rest. Vzz is the tensor's principal value of largest size. A coupling is the size of eQVzz/h, for the isotope's tabulated quadrupole moment Q (Stone, IAEA, INDC(NDS)-0833, 2021). A site's number counts its element's sites in the structure's order.", "Spin–orbit coupling is left out, which can move the gradients at and beside Sn. In our tests it moved some heavy elements' by next to nothing, and Bi's in Bi₂Se₃ by over half."], "caution": "Some of these results are doubtful; see the notes after them.", "values": {"sites": {"Pd1": {"Vzz_1e21_V_per_m2": -2.79, "asymmetry": 0.0, "isotope": "105Pd", "quadrupole_coupling_size_MHz": 44.5, "highest_NQR_line_MHz": 13.3}, "Pd2": {"Vzz_1e21_V_per_m2": -2.6, "asymmetry": 0.0, "isotope": "105Pd", "quadrupole_coupling_size_MHz": 41.5, "highest_NQR_line_MHz": 12.4}, "Pd3": {"Vzz_1e21_V_per_m2": -3.61, "asymmetry": 0.36, "isotope": "105Pd", "quadrupole_coupling_size_MHz": 57.6, "highest_NQR_line_MHz": 16.9}, "Pd4": {"Vzz_1e21_V_per_m2": 0.39, "asymmetry": 0.17, "isotope": "105Pd", "quadrupole_coupling_size_MHz": 6.3, "highest_NQR_line_MHz": 1.88}, "Pd5": {"Vzz_1e21_V_per_m2": 2.92, "asymmetry": 0.72, "isotope": "105Pd", "quadrupole_coupling_size_MHz": 46.6, "highest_NQR_line_MHz": 12.9}, "Ga": {"Vzz_1e21_V_per_m2": -1.83, "asymmetry": 0.0, "Vzz_axis": "along c", "isotope": "69Ga", "quadrupole_coupling_size_MHz": 7.57, "highest_NQR_line_MHz": 3.79}, "Sn": {"Vzz_1e21_V_per_m2": -2.62, "asymmetry": 0.0}}}, "structure": {"cell": {"a": 5.632, "c": 7.624}, "sites": [["Pd", "1a", 0, 0, 0], ["Pd", "1c", 0.5, 0.5, 0], ["Pd", "2e", 0, 0.5, 0.5], ["Pd", "2f", 0, 0.5, 0], ["Pd", "8r", 0.2471, 0.2471, 0.2538], ["Ga", "1b", 0, 0, 0.5], ["Sn", "1d", 0.5, 0.5, 0.5]], "relaxed_in": "r²SCAN", "starting_structure": "a calculated one from the Alexandria database"}, "ground_state": {"method": "r²SCAN", "program": "our DFT code", "energy_above_hull_meV_per_atom": 19, "magnetic_order": "none"}, "notes_on_the_results": {"notes": ["By Löwdin's projections, Ga's p orbital along the axis of Vzz holds 0.74 electrons, and the two across it 0.69 each on average. These counts move charge from anions to cations, so they compare only between sites with like neighbours, and to about 0.03 electron. In our tests an imbalance of under 0.2 electron followed the gradient poorly.", "The gradient at Pd1, Pd2, Pd3, Pd4 and Pd5 is what is left of large parts that cancel. In our repeats of gradients over 0.3 × 10²¹ V/m² that passed our other checks, our DFT code's and VASP's sizes differed by over a quarter at 3 of 36 sites of Pd and 12 of 55 of Pt.", "At Pd1, Pd2, Pd3, Pd4, Pd5 and Sn, a coarser mesh of k-points may change the gradient by up to a quarter, or by 0.04 × 10²¹ V/m² where it is small."]}, "run_times": {"this_property": ["Our DFT code, r²SCAN single point with electric field gradients (16 atoms, 768 k-points): 22 s on 16 vCPUs (AMD EPYC).", "Our DFT code, r²SCAN single point with electric field gradients (16 atoms, 392 k-points): 38 s on 4 vCPUs (AMD EPYC).", "Our DFT code, r²SCAN single point (16 atoms, 864 k-points): 34 s on 16 vCPUs (AMD EPYC).", "Together these used 17 vCPU-minutes."]}}